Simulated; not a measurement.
{"formula": "Rb3Ce2ScTe6", "space_group": "C2/m", "property": "relaxed structure and formation energy", "method": {"name": "r²SCAN+rVV10", "program": "dft", "known_error": "On compounds with a large volume per atom in our tests, it missed measured formation enthalpies by 0.06 eV per atom and volumes by 1.7% on average. Its competing phases and elements may have used any of our builds. Put on one zero, their energies agreed within 0.13 meV per atom in nine of ten, but about one magnetic run in fifty ended in another state."}, "notes": ["A learned potential took the relaxation's first steps, and DFT finished it. No distortion of lower symmetry was looked for, except any that an order of spins or orbitals brings, so the crystal may be unstable against one.", "The values with spin–orbit coupling rest on a further run, with no atom moved and the spins started along c. All the others leave it out.", "The hull is built from a list of measured and predicted phases of these elements, in the same method. Most of those were relaxed by a learned potential and then loosely by DFT, which in a few left the potential's cell as it was.", "In our tests the cohesive energies of 22 transition metals missed by 0.4 eV per atom on average, and a compound carries its elements' errors in proportion.", "A label such as Rb1 counts that element's sites, in the structure's order.", "The formation energy is relative to bcc Rb, fcc Ce, hcp Sc (ferromagnetic in r²SCAN+rVV10, unlike the real metal; the moments lower that metal by about 40 meV per Sc atom) and trigonal Te.", "Our list of phases has no other structure of this formula, so none was compared.", "r²SCAN leaves the 4f electron of trivalent Ce at the Fermi level, which can make an insulator a metal. A partly filled 4f shell has several states in r²SCAN, and a calculation can end in one that is up to 0.1 eV per atom above the lowest.", "r²SCAN+rVV10 can choose the wrong magnetic order, or give one to a crystal that really has none.", "The moment on Ce is the spin alone, without the orbital moment, which opposes the spin and is usually larger."], "caution": "Some of these results are doubtful; see the notes after them.", "values": {"formation_energy_eV_per_atom": -1.586, "energy_above_hull_meV_per_atom": 15, "cohesive_energy_eV_per_atom": 4.12, "band_gap_eV": 0.96, "gap_is_direct": true, "least_direct_gap_eV": 0.96, "density_g_per_cm3": 4.94, "volume_Å3_per_atom": 37.74, "magnetic_order": "antiferromagnetic", "kind_of_order_is_decided_in_this_method": true, "net_moment_μB_per_formula_unit": 0.0, "formation_energy_with_spin_orbit_eV_per_atom": -1.579, "band_gap_with_spin_orbit_eV": 0.91, "dimensions_of_bonding": 3, "is_polar": false, "nearest_neighbours_Å": {"Sc–Te": 3.0, "Ce–Te": 3.2, "Rb–Te": 3.58}, "neighbours": {"Rb1": "6 Te (4 at 3.58 and 2 at 3.74 Å) [RbTe₆ octahedron, angles 73 to 107°]", "Rb2": "6 Te (2 at 3.59, 2 at 3.62 and 2 at 3.70 Å) [RbTe₆ octahedron, angles 73 to 104°]", "Ce": "6 Te at 3.20 Å [CeTe₆ octahedron, angles 82 to 95°]", "Sc": "6 Te (4 at 3.00 and 2 at 3.01 Å) [ScTe₆ octahedron]", "Te1": "1 Sc at 3.01 Å, 2 Ce at 3.20 Å and 3 Rb (2 at 3.62 and 1 at 3.74 Å)", "Te2": "1 Sc at 3.00 Å, 2 Ce at 3.20 Å and 3 Rb (1 at 3.58, 1 at 3.59 and 1 at 3.70 Å)"}, "lowest_mixture_of_other_formulas": [{"formula": "RbCeTe2", "space_group": "R-3m", "share_of_atoms": 0.667, "formation_energy_eV_per_atom": -1.664, "structure_is_from": "the Materials Project"}, {"formula": "RbScTe2", "space_group": "R-3m", "share_of_atoms": 0.333, "formation_energy_eV_per_atom": -1.474, "structure_is_by_analogy": true}], "energy_above_that_mixture_meV_per_atom": 15}, "structure": {"cell": {"a": 7.887, "b": 13.661, "c": 8.81, "beta": 107.42}, "sites": [["Rb", "2a", 0, 0, 0], ["Rb", "4g", 0, 0.3272, 0], ["Ce", "4h", 0, 0.1659, 0.5], ["Sc", "2d", 0, 0.5, 0.5], ["Te", "4i", 0.2548, 0, 0.7038], ["Te", "8j", 0.2237, 0.3431, 0.7011]], "relaxed_in": "r²SCAN+rVV10", "before_relaxation": {"source": "a calculated one from the Alexandria database", "space_group": "C2/m", "cell": {"a": 7.921, "b": 13.722, "c": 8.936, "beta": 107.25}, "sites": [["Rb", "2a", 0, 0, 0], ["Rb", "4g", 0, 0.3289, 0], ["Ce", "4h", 0, 0.1661, 0.5], ["Sc", "2d", 0, 0.5, 0.5], ["Te", "4i", 0.2523, 0, 0.6998], ["Te", "8j", 0.2235, 0.3425, 0.6983]]}}, "notes_on_the_results": {"notes": ["Through its 6 Te, Ce shares edges with 3 Ce and 3 Sc. Through its 6 Te, Sc shares edges with 6 Ce. That count leaves out Rb.", "The band gap is direct, at the zone-boundary point k = (0, 1, 0). Here k is in the reciprocal axes of the conventional cell.", "Beside the open 4f shell of trivalent Ce, the gap in r²SCAN+rVV10 usually opens at the 4f levels, and one of this size was typically a third of HSE06's in our tests."]}, "run_times": {"relaxation_and_ground_state": ["The learned potential PET-MAD, first guess at the structure, which DFT may not use (12 atoms): 15 s on 4 vCPUs (Intel Xeon).", "r²SCAN+rVV10 single point (12 atoms, 3×3×3 k-mesh, spin-polarised): 2.9 min on 4 vCPUs (Intel Xeon).", "r²SCAN+rVV10 single point, 12 runs (spin-polarised): from 25 s (24 atoms, 24 k-points, light settings) to 2.0 min (12 atoms, 128 k-points) on 16 vCPUs, summing to 12 min.", "r²SCAN+rVV10 relaxation, 3 runs (12 atoms, spin-polarised): from 96 s (100 k-points, 2 steps) to 4.0 min (45 k-points, 7 steps) on 16 vCPUs (Intel Xeon), summing to 8.9 min.", "r²SCAN+rVV10 single point (12 atoms, 45 k-points, light settings): 28 s on 4 vCPUs (Intel Xeon).", "r²SCAN+rVV10 single point, 4 runs (24 atoms, spin-polarised, light settings): from 50 s (24 k-points) to 1.9 min (32 k-points) on 16 vCPUs (Intel Xeon), summing to 5.4 min.", "r²SCAN+rVV10 single point with band energies, 3 runs (12 atoms, spin-polarised): from 81 s (16 k-points, bands at 9 k-points) to 2.8 min (100 k-points, bands at 43 k-points) on 16 vCPUs, summing to 5.6 min.", "r²SCAN+rVV10+SOC single point with band energies (12 atoms, 16 k-points, bands at 9 k-points): 6.0 min on 16 vCPUs (Intel Xeon).", "Together these used 10 vCPU-hours."]}}